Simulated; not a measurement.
{"formula": "K2VCl4F", "space_group": "P4/mmm", "property": "magnetic ground state among collinear orders", "method": {"name": "r²SCAN+U+rVV10 (U = 1 eV on V)", "program": "dft", "known_error": "On oxides and halides with a U in our tests, it told rightly whether a magnet has a net moment or is an antiferromagnet in 158 of 184, missed measured ordered moments by 0.3 μB on average, and gave an order to 10 of 11 that really have none. Its competing phases and elements may have used any of our builds. Put on one zero, their energies agreed within 0.13 meV per atom in nine of ten, but about one magnetic run in fifty ended in another state."}, "notes": ["The moments are spins alone, and a site's is that within a sphere whose radius is about 0.4 of its atom's shortest bond.", "In our tests on five chlorides and bromides, the gap in r²SCAN with a U was up to 1.5 eV too narrow. We have tested no fluoride, whose gap may be several eV too narrow."], "caution": "Some of these results are doubtful; see the notes after them.", "structure": {"cell": {"a": 7.128, "c": 3.927}, "sites": [["K", "2e", 0, 0.5, 0.5], ["V", "1a", 0, 0, 0], ["Cl", "4j", 0.2364, 0.2364, 0], ["F", "1b", 0, 0, 0.5]], "relaxed_in": "r²SCAN+U+rVV10 (U = 1 eV on V)", "starting_structure": "a calculated one, made by putting other elements into a structure from the Materials Project or the Crystallography Open Database and relaxing it with the learned potential PET-OMat"}, "values": {"magnetic_order": "antiferromagnetic", "kind_of_order_is_decided_in_this_method": true, "net_moment_μB_per_formula_unit": 0.0, "site_moments_μB": {"V": [1.53, -1.53]}, "list_of_orders": [{"order": "the ground state's order (spins opposed in all of the V–V pairs at 3.93 Å and all at 7.13 Å)", "energy_meV_per_magnetic_atom": -9.1}, {"order": "spins opposed in all of the V–V pairs at 3.93 Å and half at 7.13 Å", "energy_meV_per_magnetic_atom": -8.7}, {"order": "spins opposed in all of the V–V pairs at 3.93 Å and none at 7.13 Å", "energy_meV_per_magnetic_atom": -8.5}, {"order": "spins opposed in none of the V–V pairs at 3.93 Å and all at 7.13 Å", "energy_meV_per_magnetic_atom": -0.6}, {"order": "parallel spins", "energy_meV_per_magnetic_atom": 0}]}, "ground_state": {"method": "r²SCAN+U+rVV10", "program": "dft", "energy_above_hull_meV_per_atom": 0}, "notes_on_the_results": {"notes": ["By their coarse meshes of k-points, the list's energies can be several meV off.", "Spins are opposed in all of the V–V pairs at 3.93 Å. The spins form alternating (111) layers, 3.1 Å apart. The pairs that F bridges at over 140° are V–F–V at 3.93 Å (180°), all opposed.", "This is the lowest state found from seven collinear starts. The list's distances and energies, per V, are from rougher runs with fewer k-points, on the structure relaxed from parallel spins. With the two compared states relaxed and with the full k-points, this state lies 9.2 meV per V below parallel spins. The list leaves out further states, from −0.4 up.", "The electrons with a U may settle in several states, and this is the lowest that a search found in this cell. The orbitals with a U have less symmetry than the starting structure, and the atoms were free to follow. A run that starts from free atoms' orbitals, with high parallel spins, ends instead in a metal. That lies 37 meV per atom above the lowest state that a search of the orbitals finds, with both on a starting guess that a learned potential had relaxed and DFT hadn't."]}}